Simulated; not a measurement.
{"formula": "FeBO3", "space_group": "R-3c", "property": "band gap and magnetic moments under pressure", "method": {"name": "r²SCAN+U (U = 2.5 eV on Fe), from cells of slightly less and more volume with the shape and atoms relaxed, at 0 K", "program": "dft", "known_error": "In our tests of r²SCAN on nine mostly stiff crystals without moments, the gap's dE/d ln V was on average 1.0 eV from the measured one and its dE/dP 7 meV per GPa, though a soft crystal's error per GPa can be many times that, and those tests say nothing of a magnet's slopes."}, "notes": ["The remaining notes are on the crystal's structure and ground state.", "In our tests on oxides, the gap in r²SCAN with a U missed measured ones by 0.5 eV on average, and was about as often too wide as too narrow.", "r²SCAN+U can choose the wrong magnetic order, or give one to a crystal that really has none."], "caution": "Some of these results are doubtful; see the notes after them.", "structure": {"cell": {"a": 4.633, "c": 14.535}, "sites": [["Fe", "6b", 0, 0, 0], ["B", "6a", 0, 0, 0.25], ["O", "18e", 0.2972, 0, 0.25]], "relaxed_in": "r²SCAN+U (U = 2.5 eV on Fe)", "starting_structure": "a measured one from the Crystallography Open Database"}, "values": {"gap_slope_with_pressure_meV_per_GPa": null, "gap_slope_with_log_volume_eV": null, "least_direct_gap_slope_with_log_volume_eV": -2.29, "log_moment_slope_with_log_volume": 0.09, "hydrostatic_bulk_modulus_GPa": 190}, "measured": ["The measured bulk modulus is 200.1 GPa, with its pressure derivative fixed at 4, at 298 K, by x-ray diffraction under pressure, on a single crystal (Xu et al., Scientific Reports, 2022).", "A bulk modulus that is fitted to volumes under pressure depends on how fast the fit lets it rise with pressure, and can be off by several per cent. At room temperature it also tends to lie below its value at 0 K.", "Measured: bulk modulus 223.5 GPa (trigonal, 298 K, adiabatic, Hill average from measured single-crystal stiffnesses, Brillouin scattering).", "Measured: bulk modulus 188 GPa (synchrotron powder XRD in a diamond anvil cell at room temperature).", "Measured: bulk modulus 200.1 GPa (rhombohedral calcite-type, low-pressure high-spin, single crystal, 298 K, single-crystal XRD)."], "ground_state": {"method": "r²SCAN+U", "program": "dft", "energy_above_hull_meV_per_atom": 0, "band_gap_eV": 2.63, "magnetic_order": "antiferromagnetic"}, "notes_on_the_results": {"notes": ["With 2% less and more volume (steps of 0.02 in ln V), and the shape and atoms relaxed, in the same magnetic order, the pressure changes by +3.96 and −3.63 GPa, which is a bulk modulus of 190 GPa. Each 1% of volume changes a by 0.23% and c by 0.54%.", "The r²SCAN+U gap changes by +43 meV when squeezed and by −53 meV when stretched. Those make no single slope. The squeezed side alone gives a dE/d ln V of −2.16 eV and the stretched side −2.66, and neither counts as a result.", "The least direct gap changes by +43 meV when squeezed and by −48 meV when stretched, so its dE/d ln V is −2.29 eV and its dE/dP is 12.1 meV per GPa.", "The integral of the spin density's size, which is 0.91 μB per atom, changes by −0.18% when squeezed and by +0.17% when stretched, so d ln m/d ln V is 0.09."]}, "run_times": {"this_property": ["r²SCAN+U relaxation in a fixed cell, 5 runs (10 atoms, 448 k-points, spin-polarised): from 7 s (1 step) to 11 s (3 steps) on 16 vCPUs (AMD EPYC), summing to 46 s.", "r²SCAN+U single point with band energies, 3 runs (10 atoms, 448 k-points, bands at 37 k-points, spin-polarised): 8 s each on 16 vCPUs (AMD EPYC), summing to 24 s.", "Together these used 19 vCPU-minutes."]}}